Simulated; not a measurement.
{"what": "the O 1s and Si 2p XPS lines at a defect", "defect": "a vacancy of O", "passivant": "H and OH", "place": "0.1 Å into the amorphous SiO₂ from interface 1, the upper (001) face of Si₀.₇₅Ge₀.₂₅ under SiO₂", "stack": "HfO₂/SiO₂ on Si₀.₇₅Ge₀.₂₅(001)", "series": ["XPS lines: the passivants of one O vacancy (at O99, a vacancy of O) in a stack of HfO₂/SiO₂ on Si₀.₇₅Ge₀.₂₅(001), by the passivant"], "model": "The clean cell has 289 atoms and is 10.9 × 10.9 Å in the plane. It repeats 16 Å of Si₀.₇₅Ge₀.₂₅, 6 Å of amorphous SiO₂, 10 Å of amorphous HfO₂ and 6 Å of amorphous SiO₂, with no vacuum. The cell is a periodic stack of 16 Å of Si₀.₇₅Ge₀.₂₅(001), at Si's r²SCAN lattice in the plane, and 10 Å of amorphous HfO₂, of about 9.5 g/cm³, with 6 Å of amorphous SiO₂ between them on each side. The alloy is ordered, and its outermost plane on each face is all Si. The channel's two faces have 24 Si–O and 4 Si–H bonds, and 2 Si–Si between their own atoms. The film has just enough oxygen to close every shell. The learned potentials NEP89 and PET-MAD melted the film and cooled it over about 160 ps, with restraints that kept the faces' chosen bonds, the layers and a small dipole, and kept it from crystallising. It was chosen from several such quenches for a clean gap and a weak field in the channel, in r²SCAN, as HfO₂/SiO₂ on Si(001), whose elements were then changed. r²SCAN made and undid 12 defects in it, to let it settle, and relaxed its atoms and its period. A real interface has many local structures, and this is only one model.", "method": "XPS binding energies by ΔSCF in VASP 6.6.1, with plane waves to 420 eV and PAW potentials, in the screened hybrid HSE06, the meta-GGA r²SCAN and the GGA PBEsol, each self-consistent. A binding energy is the total energy with one core electron taken from one atom, less the ground state's, with the atoms held. The valence electrons relax about the hole. The hole is spherical and has no spin, and the other core electrons are frozen, so there are no multiplets, spin–orbit splittings, satellites or widths. The structures were relaxed beforehand in our DFT code's HSE06. The runs have the one k-point (¼, ¼, ¼). The electron leaves the cell, and the hole's periodic images are removed by this study's own solution of Komsa and Pasquarello's model, with the layers' calculated optical permittivities. That leaves a lone hole at its nearest interface, with the thick layer on each side going on for ever, and with any layer of under 8.5 Å between them as it is. No layer has free carriers. The defect has the lowest form that a search found near its site, from starts that were built by rule or proposed by learned potentials. It's named as it was built, and its bonds show what it became. Only a few of the added and near atoms have a hole. Most near ones were picked for a bond to an added atom or for the largest change of their potential in our DFT code, so they aren't typical. Each charge has the spin that a search for lower electronic states found in our DFT code, and keeps it with the hole. Of the charges that stayed at the defect, those given are up to three that HSE06 has lowest as the Fermi level crosses the gap of Si₀.₇₅Ge₀.₂₅, with the one at its top, and the neutral one of a bare O vacancy. None under −4 was tried, and those over +4 only for some impurities and added protons. The defect's own images are removed by that model too, with static permittivities, and its cell is lined up with the clean stack at the far atoms. The PAW files are Ge_d_GW, H, Hf_sv_GW, O and Si_GW. VASP's warning from BRMIX comes once, as a charged cell's run starts from neutral atoms' densities, and is harmless there. Where mixing didn't settle, a run went on by direct minimisation, and any error from FEXCP is that first try's.", "known_errors": "Against measurements, this study's HSE06 values (r²SCAN's at metals) were off on average by 0.32 eV (28.4%) in 55 shifts of atoms at interfaces or defects (with the right sign in 50 of the 51 of 0.3 eV or more), 0.33 eV (12.1%) in 16 shifts between layers (with the right sign in 16 of the 16 of 0.3 eV or more) and 0.42 eV (42% of a typical shift of 1 eV) in 38 lines counted from another element's or from a metal's Fermi level. Our marks are 25% with nine right signs in ten for each of the first two groups, and 0.5 eV for the third. By those, the first misses. Without GeO₂'s values, whose miss led us to change Ge's PAW file, the first group was 0.29 eV (26.6%) off, and the first misses. 49 more measured values have no calculated one. A measured peak's assignment to a bonding is itself often inferred, and some were measured on another shell, as Ga's and Ge's 3d. Of the shifts in the first two groups, O's 12 were 0.50 eV (32.1%) off; Si's 36 were 0.20 eV (10.8%) off. As a test of the frozen core, HSE06's shifts between gas molecules were set against all-electron ΔSCF in PySCF: O 1s was, on average over 15 shifts, 0.02 eV (1%) off; Si 2p was, on average over 5 shifts, 0.26 eV (12%) too large. In r²SCAN, a cell of twice the area moved six shifts in three clean stacks by up to 0.04 eV (4% of a shift of 1 eV), and a 4 × 4 mesh of k-points by up to 0.01. A shift between two layers includes this model's interface dipole. Its error can only be judged from the band offsets, which have the functional's own error too. In our DFT code's HSE06 its barrier for holes from amorphous HfO₂ into amorphous SiO₂, as a mean over its interfaces, is 0.54 eV (53%) under the median of 2 laboratories' measurements. Over this study's defects the size checks average 0.02, 0.03 and 0.07 eV at charges 0, ±1 and ±2 (about 9, 3 and 6% of the initial-state changes), though far-reaching forms have none. At ±3 and ±4, where few have one, the correction for the defect's images averages 0.4 eV (25%). No higher charge has one, so those are the least sure. ", "notes": ["A hole and its periodic images can pull an empty level under the filled ones, and the lowest state then has electrons in that level, which sudden photoemission need not put there. Where that happened or was likely, or the run didn't settle, the value is instead that of the state which direct minimisation reaches from the ground state's orbitals, with no empty bands, of which VASP warns. That is so in r²SCAN and PBEsol for O212 in the clean stack, O247 in the clean stack and O142 in the clean stack."], "conventions": "A shift is positive where the binding energy is higher, and counts from a layer's mean line in the clean stack: O 1s from that of the amorphous SiO₂ between interfaces 1 and 2 and Si 2p from that of the Si₀.₇₅Ge₀.₂₅. A mean line is that of the layer's regular inner atoms, with their mean initial state and the mean screening of up to three of them. A shift's initial-state part is that of the core's Kohn–Sham level in the ground state, and its final-state part is the rest, which comes from how the hole is screened. Each binding energy is calculated as a difference from the same line in a gas, and put on an absolute scale by the measured O 1s at 539.9 eV in H₂O (as given in Huang, J. Chem. Theory Comput., 20, 7990, 2024) and Si 2p at 107.3 eV in SiH₄ (as given in Ozaki, arXiv:1607.05544, 2016). A shift uses no measured value. The valence edge of Si₀.₇₅Ge₀.₂₅ is its bulk's, at the layer's middle in the clean stack, in each functional's own bands, and a crystal's includes spin–orbit coupling. Its distance from this cell's last filled level is our DFT code's, with r²SCAN's for PBEsol. A measurement from the Fermi level is higher by that level's height over the edge. An IAO charge is an atom's charge in our DFT code's intrinsic atomic orbitals, in HSE06, without the hole. Atoms keep their numbers in the clean stack. A depth counts from the plane that divides two layers, which an interface's own atoms can lie on either side of. Interface 1 is the upper (001) face of Si₀.₇₅Ge₀.₂₅ under SiO₂. Interface 2 is the first interface of SiO₂ with HfO₂. Interface 3 is the second interface of SiO₂ with HfO₂. Interface 4 is the lower (001) face of Si₀.₇₅Ge₀.₂₅ under SiO₂. Added atoms follow the last. A change is an atom's binding energy with the defect, less its own in the clean stack. Places in Å count from the defect's centre, with z across the layers.", "mean_lines_of_the_clean_stack": [{"line": "Si 2p", "layer": "Si₀.₇₅Ge₀.₂₅", "inner_atoms": 48, "of_which_a_hole_counts_in_the_mean": 1, "shift_eV": "the zero", "Si 2p binding energy from the valence edge of Si₀.₇₅Ge₀.₂₅, eV": {"HSE06": 99.41, "r²SCAN": 99.54, "PBEsol": 99.83}, "standard_deviation_of_their_initial_state_shifts_in_PBEsol_eV": 0.08, "slope_of_the_layer's_initial_state_shifts_along_z_in_PBEsol_eV_per_nm": 0.04, "part of the line that is screening by the other layers, in the continuum model, eV": 0.02}, {"line": "Si 2p", "layer": "amorphous SiO₂ between interfaces 1 and 2", "inner_atoms": 9, "of_which_a_hole_counts_in_the_mean": 3, "shift_eV": {"HSE06": 3.74, "r²SCAN": 3.82, "PBEsol": 3.44}, "Si 2p binding energy from the valence edge of Si₀.₇₅Ge₀.₂₅, eV": {"HSE06": 103.14, "r²SCAN": 103.36, "PBEsol": 103.27}, "standard_deviation_of_their_initial_state_shifts_in_PBEsol_eV": 0.21, "slope_of_the_layer's_initial_state_shifts_along_z_in_PBEsol_eV_per_nm": -0.34, "part of the line that is screening by the other layers, in the continuum model, eV": -0.55}, {"line": "O 1s", "layer": "amorphous SiO₂ between interfaces 1 and 2", "inner_atoms": 14, "of_which_a_hole_counts_in_the_mean": 3, "shift_eV": "the zero", "O 1s binding energy from the valence edge of Si₀.₇₅Ge₀.₂₅, eV": {"HSE06": 532.23, "r²SCAN": 532.53, "PBEsol": 532.67}, "standard_deviation_of_their_initial_state_shifts_in_PBEsol_eV": 0.16, "slope_of_the_layer's_initial_state_shifts_along_z_in_PBEsol_eV_per_nm": -0.34, "part of the line that is screening by the other layers, in the continuum model, eV": -0.55}, {"line": "O 1s", "layer": "amorphous HfO₂", "inner_atoms": 27, "of_which_a_hole_counts_in_the_mean": 3, "shift_eV": {"HSE06": -1.34, "r²SCAN": -1.39, "PBEsol": -1.31}, "O 1s binding energy from the valence edge of Si₀.₇₅Ge₀.₂₅, eV": {"HSE06": 530.89, "r²SCAN": 531.14, "PBEsol": 531.36}, "standard_deviation_of_their_initial_state_shifts_in_PBEsol_eV": 0.23, "slope_of_the_layer's_initial_state_shifts_along_z_in_PBEsol_eV_per_nm": 0.02, "part of the line that is screening by the other layers, in the continuum model, eV": 0.01}, {"line": "Si 2p", "layer": "amorphous SiO₂ between interfaces 3 and 4", "inner_atoms": 8, "of_which_a_hole_counts_in_the_mean": 3, "shift_eV": {"HSE06": 3.93, "r²SCAN": 4.02, "PBEsol": 3.61}, "Si 2p binding energy from the valence edge of Si₀.₇₅Ge₀.₂₅, eV": {"HSE06": 103.34, "r²SCAN": 103.55, "PBEsol": 103.44}, "standard_deviation_of_their_initial_state_shifts_in_PBEsol_eV": 0.53, "slope_of_the_layer's_initial_state_shifts_along_z_in_PBEsol_eV_per_nm": -0.11, "part of the line that is screening by the other layers, in the continuum model, eV": -0.56}, {"line": "O 1s", "layer": "amorphous SiO₂ between interfaces 3 and 4", "inner_atoms": 16, "of_which_a_hole_counts_in_the_mean": 3, "shift_eV": {"HSE06": 0.05, "r²SCAN": 0.04, "PBEsol": 0.03}, "O 1s binding energy from the valence edge of Si₀.₇₅Ge₀.₂₅, eV": {"HSE06": 532.28, "r²SCAN": 532.57, "PBEsol": 532.7}, "standard_deviation_of_their_initial_state_shifts_in_PBEsol_eV": 0.33, "slope_of_the_layer's_initial_state_shifts_along_z_in_PBEsol_eV_per_nm": -0.11, "part of the line that is screening by the other layers, in the continuum model, eV": -0.55}], "the_same_atoms_in_the_clean_stack": [{"atom": "Si96", "place": "0.2 Å into the Si₀.₇₅Ge₀.₂₅ from interface 1", "bonds_angstrom": {"O99": 1.627, "O107": 1.646, "Si88": 2.364, "Ge87": 2.445}, "iao_charge": 1.1, "Si 2p shift, eV": {"HSE06": 1.96, "r²SCAN": 1.99, "PBEsol": 1.77}, "parts_of_PBEsol's_shift_eV": {"initial_state": 1.16, "final_state": 0.61}}, {"atom": "Si95", "place": "0.4 Å into the Si₀.₇₅Ge₀.₂₅ from interface 1", "bonds_angstrom": {"O106": 1.63, "O99": 1.632, "Si84": 2.345, "Si85": 2.388}, "iao_charge": 1.07, "Si 2p shift, eV": {"HSE06": 1.8, "r²SCAN": 1.83, "PBEsol": 1.62}, "parts_of_PBEsol's_shift_eV": {"initial_state": 0.91, "final_state": 0.71}}, {"atom": "O106", "place": "1.0 Å into the amorphous SiO₂ from interface 1", "bonds_angstrom": {"Si160": 1.607, "Si95": 1.63}, "bond_angles_degrees": [145], "iao_charge": -0.9, "O 1s shift, eV": {"HSE06": -0.52, "r²SCAN": -0.53, "PBEsol": -0.5}, "parts_of_PBEsol's_shift_eV": {"initial_state": -0.08, "final_state": -0.42}}], "with_the_defect": [{"charge": "0", "net_spin_moment_mu_B": 0, "Fermi levels at which our DFT code's HSE06 has it lowest of the charges that stayed at the defect, in eV over the valence edge of Si₀.₇₅Ge₀.₂₅ where that layer comes nearest, in a gap of 0.91 eV": [0.0, 0.91], "place": "0.2 Å into the amorphous SiO₂ from interface 1", "new_bonds_angstrom": {"Si95–O291": 1.67, "Si96–H290": 1.49, "O291–H292": 0.96}, "atoms_with_a_hole": [{"atom": "O291", "which": "added", "place": "0.1 Å into the amorphous SiO₂ from interface 1", "bonds_angstrom": {"H292": 0.961, "Si95": 1.671}, "bond_angles_degrees": [114], "iao_charge": -0.83, "O 1s shift, eV": {"HSE06": -0.02, "r²SCAN": -0.04, "PBEsol": -0.08}, "parts_of_PBEsol's_shift_eV": {"initial_state": 0.47, "final_state": -0.55}}, {"atom": "Si96", "which": "bonded to the added H", "place": "0.3 Å into the Si₀.₇₅Ge₀.₂₅ from interface 1", "bonds_angstrom": {"H290": 1.494, "O107": 1.679, "Si88": 2.338, "Ge87": 2.42}, "iao_charge": 0.76, "Si 2p shift, eV": {"HSE06": 1.25, "r²SCAN": 1.26, "PBEsol": 1.08}, "parts_of_PBEsol's_shift_eV": {"initial_state": 0.69, "final_state": 0.39}, "change_eV": {"HSE06": -0.72, "r²SCAN": -0.74, "PBEsol": -0.68}, "parts_of_PBEsol's_change_eV": {"initial_state": -0.48, "final_state": -0.2}}, {"atom": "Si95", "which": "bonded to the added O", "place": "0.4 Å into the Si₀.₇₅Ge₀.₂₅ from interface 1", "bonds_angstrom": {"O106": 1.635, "O291": 1.671, "Si84": 2.342, "Si85": 2.387}, "iao_charge": 1.05, "Si 2p shift, eV": {"HSE06": 1.91, "r²SCAN": 1.93, "PBEsol": 1.71}, "parts_of_PBEsol's_shift_eV": {"initial_state": 1.02, "final_state": 0.69}, "change_eV": {"HSE06": 0.1, "r²SCAN": 0.1, "PBEsol": 0.09}, "parts_of_PBEsol's_change_eV": {"initial_state": 0.11, "final_state": -0.02}}, {"atom": "O106", "which": "3.5 Å from the defect's centre", "place": "1.0 Å into the amorphous SiO₂ from interface 1", "bonds_angstrom": {"Si160": 1.609, "Si95": 1.635}, "bond_angles_degrees": [145], "iao_charge": -0.9, "O 1s shift, eV": {"HSE06": -0.36, "r²SCAN": -0.38, "PBEsol": -0.37}, "parts_of_PBEsol's_shift_eV": {"initial_state": 0.08, "final_state": -0.45}, "change_eV": {"HSE06": 0.16, "r²SCAN": 0.15, "PBEsol": 0.14}, "parts_of_PBEsol's_change_eV": {"initial_state": 0.16, "final_state": -0.02}}], "near_atoms_angstrom": {"O291": [-0.7, -0.73, -0.09], "H292": [-0.66, -0.58, 0.86], "Si96": [1.04, 0.9, -0.49], "O107": [1.15, 0.56, 1.15], "Si95": [-1.93, -1.76, -0.56], "Ge87": [-0.72, 2.03, -1.71], "Si88": [2.02, -0.61, -1.97], "H290": [2.01, 2.03, -0.65], "Si175": [2.11, 0.03, 2.36], "O106": [-2.61, -2.11, 0.88], "O129": [2.35, -1.55, 2.18], "Si85": [-0.74, -3.37, -1.86], "Si84": [-3.5, -0.57, -1.83], "O205": [3.53, 0.79, 2.34], "O169": [-1.77, -1.92, 3.44], "Si160": [-2.42, -2.87, 2.29], "O100": [3.6, 2.9, 0.81], "Si78": [0.61, 3.4, -3.22], "Si75": [3.4, 0.7, -3.36], "Si275": [4.52, 1.91, 1.71], "Si89": [3.72, 3.6, -0.67], "Si86": [2.05, 4.73, -1.93], "Si83": [4.79, 2.12, -2.11]}, "PBEsol's initial-state changes of the near atoms' lines, with no hole, eV": {"Si96 2p": -0.48, "O107 1s": 0.04, "Si95 2p": 0.11, "Ge87 2p": -0.06, "Si88 2p": -0.07, "Si175 2p": 0.01, "O106 1s": 0.16, "O129 1s": 0.02, "Si85 2p": 0.04, "Si84 2p": 0.03, "O205 1s": 0.04, "O169 1s": 0.13, "Si160 2p": 0.1, "O100 1s": -0.14, "Si78 2p": -0.09, "Si75 2p": -0.1, "Si275 2p": -0.05, "Si89 2p": 0.01, "Si86 2p": 0.0, "Si83 2p": 0.02}}], "agreement_of_the_functionals_on_the_changes": {"margin": 0.1, "all methods": {"on_each_atom's_sign": {"agree": 2, "disagree": 0, "too_close_to_tell": 1}, "on_each_pair's_order": {"agree": 2, "disagree": 0, "too_close_to_tell": 1}}, "r²SCAN against HSE06": {"on_each_atom's_sign": {"agree": 2, "disagree": 0, "too_close_to_tell": 1}, "on_each_pair's_order": {"agree": 2, "disagree": 0, "too_close_to_tell": 1}, "mean_difference": -0.01, "mean_absolute_difference_as_percent_of_the_mean_size": 3.1, "mean_absolute_difference_in_changes_between_atoms_as_percent_of_their_mean_size": 2.3}, "PBEsol against HSE06": {"on_each_atom's_sign": {"agree": 2, "disagree": 0, "too_close_to_tell": 1}, "on_each_pair's_order": {"agree": 2, "disagree": 0, "too_close_to_tell": 1}, "mean_difference": 0.00333, "mean_absolute_difference_as_percent_of_the_mean_size": 7.1, "mean_absolute_difference_in_changes_between_atoms_as_percent_of_their_mean_size": 6.8}}, "median minutes for one hole on 32 CPUs, with each functional starting from the last one's orbitals": {"PBEsol": 14.6, "r²SCAN": 11.0, "HSE06": 71.1}, "run_times": ["single points of the ground state in VASP, in PBEsol, then r²SCAN, then HSE06, 2 runs (289 to 291 atoms): 5,301 to 6,450 s each on 32 vCPUs (AMD EPYC).", "single points with a core hole in VASP, in PBEsol, then r²SCAN, then HSE06, 23 runs (289 to 291 atoms): 3,555 to 10,759 s each on 32 vCPUs (AMD EPYC, Intel Xeon).", "single points with a core hole and no empty bands in VASP, from PBEsol's ground state, in PBEsol, then r²SCAN, 3 runs (289 atoms): 1,570 to 3,064 s each on 32 vCPUs (AMD EPYC, Intel Xeon)."]}